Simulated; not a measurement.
{"formula": "Tl2SiS3", "space_group": "P-1", "property": "lattice thermal conductivity", "of": {"temperature_K": 600}, "method": {"name": "the phonons' Boltzmann equation with three-phonon, four-phonon and isotope scattering, and wave-like tunnelling between branches, on forces from r²SCAN+rVV10", "program": "The DFT code, phono3py 4.13 and FourPhonon 1.3, with our own scripts for the force constants", "known_error": "In our tests near 300 K, some in PBEsol, crystals that were too anharmonic for this method or had imaginary modes came out at 0.3 to 4 times the measured value."}, "notes": ["The crystal is taken as perfectly ordered, and any mixing of its elements on one kind of site, as in a solid solution, would usually lower the conductivity, and greatly if their masses differ widely.", "An element's sites are numbered in the order in which the structure lists them.", "Wavevectors q are in the reciprocal axes of the conventional cell.", "The vibrations are calculated without spin–orbit coupling, which can shift them with such heavy atoms.", "The remaining notes are on the crystal's structure and ground state.", "The gap in r²SCAN+rVV10 is typically 20 to 30% too narrow, by our tests.", "With spin–orbit coupling a gap in r²SCAN+rVV10 is usually too narrow, so it needn't be nearer the real one than the gap without."], "caution": "Some of these results are doubtful; see the notes after them.", "values": {"conductivity_W_per_m_K": null}, "structure": {"cell": {"a": 6.549, "b": 6.681, "c": 8.328, "alpha": 68.2, "beta": 90.86, "gamma": 68.52}, "sites": [["Tl", "2i", 0.0592, 0.1115, 0.1713], ["Tl", "2i", 0.3112, 0.2574, 0.6098], ["Si", "2i", 0.4538, 0.4318, 0.1789], ["S", "2i", 0.1277, 0.5076, 0.2269], ["S", "2i", 0.2996, 0.7474, 0.5977], ["S", "2i", 0.479, 0.7511, 0.9962]], "relaxed_in": "r²SCAN+rVV10", "starting_structure": "a calculated one from the Materials Project"}, "ground_state": {"method": "r²SCAN+rVV10", "program": "dft", "energy_above_hull_meV_per_atom": 0, "magnetic_order": "none"}, "notes_on_the_results": {"notes": ["The conductivity isn't settled, since at 600 K the calculated widths of its phonons are on average 15.0% of their frequencies, counting none as over 100%, and we trust this perturbation theory only up to 8%. Without four-phonon scattering, whose calculated rates are unsure once they are so high, the mean width would be 8.9%. The fitted force constants give no imaginary phonon.", "The solution itself came to 0.32 W/(m K), as a mean over directions. That and the figures below may be far off, and count as no values. In our tests, crystals that were too anharmonic mostly came out at 0.4 to 0.9 times their measured conductivities, but CuI at 4 times. The force constants were fitted to the forces in 142 randomly displaced supercells, with Born charges found by perturbation theory with r²SCAN.", "By direction, the solution came to 0.32 W/(m K) along a, 0.27 along b and 0.37 along c, and its principal values are 0.26, 0.29 and 0.41. The lowest lies 18° from the normal to a and c.", "The heat capacity is 1.56 MJ/(m³ K). In displacements as large as classical thermal motion's, the cubic forces are 26% of the harmonic ones. The strongest bonds set that figure, which says little of a loosely held atom. Over all the modes, most of which carry little heat, the phonons' widths are on average 15.0% of their frequencies, and would be 8.9% without four-phonon scattering. Four-phonon collisions make 32% of the scattering of those that carry the heat.", "Half of the heat is carried by phonons below 20 cm⁻¹, and nine tenths below 196, in a spectrum that reaches 587 and whose widest gap runs from 276 to 374. Half is carried by free paths of over 3.8 nm, in modes that hold 0.77% of the heat capacity. Half is carried by phonons that are faster than 1.2 km/s, and half by those that live longer than 3.2 ps. These medians follow whichever modes still carry the heat, so more scattering can raise them.", "By frequency, in steps of 50 cm⁻¹ from zero, the shares of the heat are 76, 7, 4, 4, 2, 0, 0, 0, 0 and 2%, with 4% above 500. By branch, counted from the lowest at each wavevector, the first 6 carry 25, 23, 20, 2, 1 and 1%, and the other 30 together 28%.", "These are the 8 modes with the largest shares of the heat on this mesh of 693 wavevectors, each with its number of equivalent wavevectors, its frequency, speed and lifetime, and their joint share: branch 2 at q = (1/11, 0, 0), ×2, 9 cm⁻¹, 2.0 km/s, 15 ps, 2.4%; branch 3 at q = (1/11, 0, 0), ×2, 13 cm⁻¹, 2.6 km/s, 8.4 ps, 2.3%; branch 2 at q = (0, 0, 1/7), ×2, 9 cm⁻¹, 1.8 km/s, 13 ps, 2.2%; branch 3 at q = (0, 0, 1/7), ×2, 18 cm⁻¹, 2.6 km/s, 5.6 ps, 2.0%; branch 1 at q = (0, 1/9, 0), ×2, 7 cm⁻¹, 1.6 km/s, 15 ps, 1.8%; branch 3 at q = (0, 1/9, 0), ×2, 16 cm⁻¹, 2.4 km/s, 6.5 ps, 1.7%; branch 3 at q = (0, 1/9, 1/7), ×2, 17 cm⁻¹, 2.4 km/s, 5.8 ps, 1.7%; branch 2 at q = (1/11, 1/9, 0), ×2, 10 cm⁻¹, 1.8 km/s, 11 ps, 1.6%. The modes nearest Γ also stand for the longer waves that the mesh misses, so their shares, and those of the lowest frequencies, depend on the mesh. The four-phonon rates are sampled at random, so the lifetime and share of a mode that is scattered mostly that way can be far off.", "It would be 27% higher without four-phonon scattering, the same with one isotope of each element, and the same by relaxation times. Tunnelling between modes gives 56% of it, or 0.18 W/(m K), which is left out of the shares of the heat above. Our own correction for the longest sound waves, which phono3py's mesh samples poorly, gives 6% of the conductivity. In grains of 100 nm, whose walls scatter every phonon, it is 0.31 W/(m K), or 97% as much. That includes 0.18 W/(m K) of tunnelling, which was calculated again with the walls' scattering added to the modes' widths. Of the heat in those grains, tunnelling aside, half is carried below 21 cm⁻¹ and nine tenths below 201, and the lowest three branches carry 65%. With tunnelling, the conductivity within such a grain is 0.30 W/(m K) along a, 0.27 along b and 0.36 along c. Tunnelling isn't calculated again for the mean values without four-phonon scattering and with one isotope of each element, but is held at 0.18 W/(m K).", "By the fitted force constants, the lowest optical mode at Γ is 32 cm⁻¹, with 95% of its kinetic energy on Tl (79% on Tl1 and 16% on Tl2); and the lowest mode of the waves that double the cell, at q = (1/2, 0, 0), is 17 cm⁻¹, with 87% of its kinetic energy on Tl (68% on Tl1 and 19% on Tl2) and 12% on S. Under 40 cm⁻¹ the fit can be off by tens of cm⁻¹, and can hide a weak instability. A mode can be low because its atoms are heavy, so these shares needn't show which atom is held most loosely.", "At 600 K its phonons are strongly damped. Heat then also shifts their frequencies, which is left out, and can change the value by a third or more.", "A separate calculation of its harmonic spectrum, by frozen waves, found no imaginary mode at its own wavevectors.", "The remaining notes are on the crystal's structure and ground state.", "Learned potentials relaxed some other structures of this formula and put them higher, and DFT didn't calculate them, so one may still be lower."]}, "run_times": {"this_property": ["Drawing of randomly displaced supercells: 1 s on 4 vCPUs (AMD EPYC).", "r²SCAN+rVV10 single point, 146 runs: from 6 s (36 atoms, 6 k-points) to 26 s (60 atoms, 16 k-points) on 16 vCPUs (AMD EPYC), summing to 25 min.", "r²SCAN DFPT permittivity and Born charges with their ground state (12 atoms, 48 k-points, further k-points of its own for the field's response): 36 s on 16 vCPUs (AMD EPYC).", "phono3py and FourPhonon, phonon Boltzmann transport with three-phonon scattering and randomly sampled four-phonon processes, after a fit of force constants to given forces (12 atoms, 693 three-phonon q-points): 7.5 min on 16 vCPUs (AMD EPYC).", "Together these used 8.8 vCPU-hours."]}}